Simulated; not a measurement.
{"material": "amorphous SiO₂/largely crystalline HfO₂ with an oxide layer of 75% Ca and 25% La", "family": "dipole layers between amorphous silica and largely crystalline hafnia", "design": {"dopant": "La", "codopant": "Ca", "share": 75}, "added_cations_1e14_per_cm2": {"Ca": 5.44, "La": 1.81}, "method": "Learned potentials made this structure. NEP89 quenched the two films, and PET-MAD relaxed them, and then, with every mass set to 25 u, melted the middle of the stack at 5000 K, held it at 3200 K for 4.5 ps, cooled it to 1400 K in 9 ps and then to 100 K, and relaxed it. r²SCAN at 500 eV (PAW, Γ point, dipole correction) then relaxed it for up to 12 steps, towards 0.12 eV/Å. Atoms tagged 0 stayed where the potentials put them, and those tagged 2 moved as one body. The undoped stacks' and crystalline oxides' values were calculated beforehand in the DFT code, with the same PAW files. A threshold shift is the vacuum step of a blank, which is the same stack with a layer of HfO₂, less this stack's.", "check_against_measurements": "This method missed its check: for six elements, differences between mean shifts were 0.32 V off, where 0.25 was allowed and predicting no change gives 0.44. That supports a large change's direction, and not its size. The other quantities are unchecked. No measured shift was compared for Ca.", "limits": "There is no silicon channel, gate metal or fixed charge, and the layer was put at the interface by hand. The potentials have no explicit long-range electrostatics. PET-MAD's energies favour large dipoles more than r²SCAN's do, so it probably exaggerates differences between layers. The slab's free faces can set its gap. The melt's height is fixed by an assumed volume for each oxide, which the added thickness mostly repeats.", "note": "This is one small glass. Its step scatters from glass to glass by 0.6 to 1.2 V, depending on the layer, so only the mean of many is a prediction. A state's shares are as the DFT code divides it among the atoms, and another division would give other shares.", "zero_of_the_shifts": "The blank only adds HfO₂ to HfO₂, which should shift nothing, yet its vacuum step lies 0.26 ± 0.05 V from that of the stack with no layer, for an unknown cause. So the zero of these shifts is unsure by about that much, and those from the blank were mostly more negative than the measured ones.", "threshold_shift_of_all_cells_V": {"mean": -0.811, "standard_error": 0.077, "cells": 128, "mean_from_the_stack_with_no_layer": -0.547}, "r2SCAN": {"vacuum_step_hafnia_less_silica_eV": -0.774, "slab_gap_eV": 3.968, "highest_filled_state_shares": {"O": 0.91, "Si": 0.01, "Hf": 0.01, "Ca": 0.02, "La": 0.06}, "lowest_empty_state_shares": {"O": 0.59, "Si": 0.2, "Hf": 0.1, "Ca": 0.06, "La": 0.05}, "threshold_shift_V": -0.521, "largest_force_left_eV_per_angstrom": 0.07, "dopants": {"Ca": {"effective_coordination_number": 4.67, "oxygen_bond_angstrom": 2.364, "share_of_its_oxygens_on_Si": 0.73, "share_of_its_oxygens_on_Hf": 0.45}, "La": {"effective_coordination_number": 4.25, "oxygen_bond_angstrom": 2.421, "share_of_its_oxygens_on_Si": 0.25, "share_of_its_oxygens_on_Hf": 0.83}}, "Si_O_Si_bridges": 39, "oxygens_on_one_Si": 18, "O_O_bonds": 0}, "structure_from_the_learned_potentials": {"cell_angstrom": [10.5, 10.5, 29.0], "elements": "O O Si O O O O Si O O O Si O O O Si O Si Si O O O O O O O Si O Si Si O O O Si O O Si O Si O Si O O O O Si O O Si O Si O O O O Si O O Si O O Si Si O O Si Si O Si Si O O O O Hf O O O O O O O O O Hf Hf O Hf Hf O O Hf O Hf O O O Hf O Hf Hf O O O O O O Hf Hf O O O Hf Hf O O Hf O Hf O O Hf O O O Hf O O O O Hf Hf O Hf O O O Hf O O O O Hf Hf O Ca Ca La Ca O O O O La Ca Ca O O O Ca O", "tags": "10001001100001100100101100100110101011111001100111110011100001001111001122121112221222121112211211212121222122111212121122221221111222112111212111111111111111111", "positions_angstrom": [[5.038, 1.417, 10.201], [10.329, 9.98, 5.622], [3.38, 1.358, 6.326], [6.757, 5.049, 8.519], [10.391, 9.898, 12.345], [6.169, 8.656, 5.822], [4.841, 9.188, 8.005], [3.458, 8.683, 13.314], [2.754, 7.163, 13.338], [3.032, 5.545, 5.397], [8.821, 7.913, 5.698], [7.364, 7.682, 6.366], [7.902, 3.769, 6.55], [6.234, 8.655, 10.206], [4.877, 2.336, 12.726], [0.332, 0.782, 6.441], [10.494, 8.426, 7.731], [5.811, 1.735, 11.57], [10.331, 9.633, 8.82], [9.469, 2.91, 8.547], [6.042, 5.121, 10.943], [4.723, 3.605, 9.147], [4.992, 6.646, 9.02], [6.477, 0.253, 11.89], [10.488, 4.592, 6.842], [1.016, 7.548, 5.432], [9.986, 3.707, 9.876], [3.54, 8.05, 6.06], [9.413, 3.357, 6.986], [1.206, 6.685, 12.94], [8.722, 4.712, 10.347], [0.295, 0.471, 8.044], [10.254, 2.743, 11.116], [10.304, 8.426, 6.1], [0.115, 7.142, 14.04], [1.853, 0.997, 6.005], [1.068, 9.202, 11.522], [4.596, 4.582, 17.618], [4.374, 2.22, 14.311], [7.132, 2.792, 11.468], [0.132, 3.348, 16.306], [9.912, 2.078, 6.118], [6.963, 6.157, 6.062], [4.71, 3.638, 15.056], [0.712, 4.688, 9.322], [3.625, 4.202, 6.164], [1.872, 6.428, 7.563], [0.796, 7.537, 11.572], [5.852, 8.065, 8.763], [2.617, 2.479, 10.36], [5.438, 5.056, 9.415], [1.078, 9.483, 9.931], [3.558, 1.579, 7.932], [3.666, 2.724, 5.474], [5.315, 1.125, 15.029], [3.83, 2.242, 9.404], [4.962, 8.515, 12.559], [4.324, 0.111, 5.858], [2.386, 6.914, 6.079], [5.187, 4.408, 6.531], [7.48, 7.823, 7.965], [6.279, 9.13, 11.771], [4.714, 9.126, 6.403], [2.556, 3.998, 7.387], [2.509, 9.506, 12.266], [7.481, 4.432, 11.394], [5.537, 4.263, 16.326], [0.278, 4.786, 15.597], [6.7, 4.818, 6.908], [1.29, 4.928, 7.799], [7.921, 5.397, 12.624], [9.01, 9.579, 9.705], [6.359, 5.649, 23.538], [1.109, 8.403, 21.778], [7.994, 3.648, 18.753], [1.1, 5.675, 21.586], [0.36, 9.366, 15.594], [10.368, 2.061, 15.323], [8.61, 6.636, 15.421], [4.613, 8.405, 21.766], [4.611, 0.43, 21.581], [6.359, 0.399, 23.534], [2.109, 1.679, 19.284], [2.856, 5.65, 23.532], [9.861, 9.523, 22.075], [8.107, 1.686, 23.171], [2.982, 4.235, 19.963], [8.108, 6.935, 23.168], [1.231, 3.581, 19.106], [8.144, 8.398, 18.126], [9.914, 7.014, 20.101], [4.609, 1.688, 23.165], [4.607, 3.153, 21.776], [8.338, 0.024, 18.648], [4.484, 10.474, 17.769], [9.858, 8.088, 23.603], [1.173, 8.558, 18.386], [8.056, 7.134, 19.734], [6.356, 8.09, 23.59], [4.655, 5.436, 19.421], [4.608, 6.94, 23.16], [5.37, 8.152, 17.275], [6.356, 2.84, 23.599], [9.82, 3.814, 19.841], [1.104, 3.151, 21.775], [9.856, 5.646, 23.538], [8.115, 8.4, 21.778], [1.034, 10.391, 19.38], [9.854, 4.27, 22.068], [9.855, 2.838, 23.596], [9.74, 9.752, 20.052], [10.208, 0.574, 17.995], [7.137, 7.151, 16.744], [2.855, 4.271, 22.068], [7.893, 5.752, 18.249], [2.862, 8.089, 23.589], [4.706, 8.673, 19.116], [9.862, 0.397, 23.547], [9.436, 5.282, 14.183], [3.394, 7.047, 19.415], [2.856, 2.839, 23.595], [2.862, 9.522, 22.064], [8.114, 0.424, 21.59], [4.61, 5.675, 21.582], [0.841, 5.112, 12.79], [1.107, 1.686, 23.167], [2.863, 0.398, 23.532], [7.389, 0.294, 16.773], [5.954, 7.02, 19.631], [6.291, 9.703, 19.885], [5.578, 9.93, 16.081], [6.359, 4.271, 22.07], [8.105, 3.146, 21.775], [1.106, 6.937, 23.167], [6.73, 3.282, 16.854], [2.79, 1.948, 14.234], [8.106, 5.674, 21.586], [1.314, 6.979, 19.61], [8.351, 3.676, 14.529], [1.105, 5.527, 18.359], [1.104, 0.428, 21.586], [3.019, 9.698, 19.969], [6.365, 9.522, 22.064], [8.206, 1.972, 15.527], [7.562, 8.358, 12.364], [8.864, 7.571, 10.636], [6.335, 6.765, 13.709], [4.558, 1.538, 19.465], [9.082, 9.144, 14.226], [1.43, 3.008, 17.19], [9.271, 3.236, 17.204], [6.253, 4.168, 19.914], [3.744, 9.309, 14.764], [1.612, 0.48, 15.906], [8.93, 0.975, 11.803], [1.753, 2.952, 12.274], [6.045, 5.716, 15.761], [7.5, 1.763, 19.122], [6.787, 8.509, 15.196], [0.349, 7.277, 16.448], [8.312, 0.792, 14.015]]}, "structure_after_r2SCAN": {"cell_angstrom": [10.5, 10.5, 29.0], "elements": "O O Si O O O O Si O O O Si O O O Si O Si Si O O O O O O O Si O Si Si O O O Si O O Si O Si O Si O O O O Si O O Si O Si O O O O Si O O Si O O Si Si O O Si Si O Si Si O O O O Hf O O O O O O O O O Hf Hf O Hf Hf O O Hf O Hf O O O Hf O Hf Hf O O O O O O Hf Hf O O O Hf Hf O O Hf O Hf O O Hf O O O Hf O O O O Hf Hf O Hf O O O Hf O O O O Hf Hf O Ca Ca La Ca O O O O La Ca Ca O O O Ca O", "tags": "10001001100001100100101100100110101011111001100111110011100001001111001122121112221222121112211211212121222122111212121122221221111222112111212111111111111111111", "positions_angstrom": [[5.17, 1.334, 10.04], [10.329, 9.98, 5.622], [3.38, 1.358, 6.326], [6.757, 5.049, 8.519], [10.454, 9.616, 12.26], [6.169, 8.656, 5.822], [4.841, 9.188, 8.005], [3.53, 8.404, 13.177], [2.87, 6.868, 13.086], [3.032, 5.545, 5.397], [8.821, 7.913, 5.698], [7.364, 7.682, 6.366], [7.902, 3.769, 6.55], [6.278, 8.584, 10.151], [4.985, 2.089, 12.6], [0.332, 0.782, 6.441], [10.494, 8.426, 7.731], [5.929, 1.57, 11.429], [10.331, 9.633, 8.82], [9.469, 2.91, 8.547], [6.092, 5.051, 10.942], [4.723, 3.605, 9.147], [4.977, 6.616, 9.018], [6.581, 0.097, 11.773], [10.488, 4.592, 6.842], [1.016, 7.548, 5.432], [10.039, 3.645, 9.88], [3.54, 8.05, 6.06], [9.413, 3.357, 6.986], [1.31, 6.416, 12.684], [8.781, 4.662, 10.344], [0.295, 0.471, 8.044], [10.289, 2.606, 11.058], [10.304, 8.426, 6.1], [0.228, 6.85, 13.798], [1.853, 0.997, 6.005], [1.149, 8.989, 11.419], [4.856, 4.152, 17.404], [4.492, 1.827, 14.153], [7.207, 2.664, 11.335], [0.381, 2.938, 16.042], [9.912, 2.078, 6.118], [6.963, 6.157, 6.062], [4.856, 3.217, 14.914], [0.748, 4.642, 9.32], [3.625, 4.202, 6.164], [1.872, 6.428, 7.563], [0.914, 7.324, 11.349], [5.84, 8.034, 8.735], [2.719, 2.348, 10.399], [5.443, 5.039, 9.425], [1.113, 9.416, 9.865], [3.558, 1.579, 7.932], [3.666, 2.724, 5.474], [5.387, 0.665, 14.823], [3.903, 2.191, 9.398], [5.053, 8.338, 12.469], [4.324, 0.111, 5.858], [2.386, 6.914, 6.079], [5.187, 4.408, 6.531], [7.48, 7.823, 7.965], [6.373, 8.976, 11.716], [4.714, 9.126, 6.403], [2.556, 3.998, 7.387], [2.588, 9.272, 12.163], [7.526, 4.299, 11.348], [5.768, 3.836, 16.105], [0.541, 4.352, 15.287], [6.7, 4.818, 6.908], [1.29, 4.928, 7.799], [7.949, 5.164, 12.64], [9.019, 9.592, 9.707], [6.579, 5.141, 23.3], [1.329, 7.895, 21.54], [8.242, 3.2, 18.541], [1.321, 5.168, 21.348], [0.524, 8.987, 15.435], [10.587, 1.636, 15.088], [8.906, 6.243, 15.376], [4.833, 7.897, 21.528], [4.831, -0.078, 21.343], [6.579, -0.109, 23.296], [2.333, 1.184, 18.995], [3.076, 5.143, 23.294], [10.082, 9.015, 21.837], [8.327, 1.178, 22.932], [3.22, 3.715, 19.713], [8.328, 6.427, 22.93], [1.462, 3.092, 18.847], [8.353, 7.944, 17.924], [10.136, 6.508, 19.913], [4.829, 1.18, 22.926], [4.828, 2.646, 21.537], [8.545, -0.436, 18.443], [4.729, 10.055, 17.596], [10.079, 7.58, 23.364], [1.372, 8.084, 18.159], [8.288, 6.693, 19.528], [6.577, 7.582, 23.352], [4.881, 4.972, 19.207], [4.829, 6.432, 22.921], [5.558, 7.719, 17.068], [6.577, 2.332, 23.361], [10.05, 3.314, 19.615], [1.325, 2.643, 21.537], [10.076, 5.138, 23.3], [8.335, 7.892, 21.539], [1.247, 9.919, 19.162], [10.074, 3.762, 21.83], [10.075, 2.33, 23.357], [9.949, 9.242, 19.815], [10.392, 0.175, 17.826], [7.34, 6.699, 16.566], [3.075, 3.763, 21.83], [8.079, 5.28, 18.071], [3.082, 7.582, 23.351], [4.91, 8.21, 18.915], [10.082, -0.11, 23.309], [9.604, 4.956, 14.009], [3.607, 6.56, 19.19], [3.076, 2.331, 23.357], [3.082, 9.015, 21.826], [8.334, -0.084, 21.352], [4.83, 5.167, 21.344], [0.941, 4.853, 12.528], [1.327, 1.179, 22.929], [3.083, -0.109, 23.294], [7.603, -0.15, 16.559], [6.173, 6.549, 19.409], [6.53, 9.22, 19.657], [5.799, 9.526, 15.912], [6.579, 3.764, 21.831], [8.325, 2.639, 21.537], [1.326, 6.429, 22.928], [6.964, 2.833, 16.589], [2.911, 1.572, 14.076], [8.326, 5.166, 21.348], [1.526, 6.504, 19.375], [8.616, 3.275, 14.284], [1.32, 5.052, 18.136], [1.324, -0.08, 21.348], [3.206, 9.184, 19.741], [6.585, 9.015, 21.826], [8.433, 1.615, 15.336], [7.64, 8.146, 12.241], [8.927, 7.474, 10.503], [6.3, 6.478, 13.52], [4.867, 1.136, 19.242], [9.206, 8.805, 14.118], [1.678, 2.585, 16.923], [9.532, 2.869, 16.974], [6.454, 3.649, 19.682], [3.786, 8.912, 14.672], [1.853, 0.048, 15.748], [9.026, 0.737, 11.681], [1.766, 2.666, 12.289], [6.286, 5.274, 15.522], [7.675, 1.313, 18.86], [6.96, 8.064, 15.012], [0.589, 6.895, 16.224], [8.402, 0.43, 13.844]]}, "run_times": ["melt and quench of 2 cells with the learned potential PET-MAD, 64 runs (161 atoms): 1,942 to 5,912 s each on 4 vCPUs (AMD EPYC, Intel Xeon).", "r²SCAN relaxation, 128 runs (161 atoms): 113 to 760 s each on 16 vCPUs (AMD EPYC, Intel Xeon).", "HSE06 single point, 4 runs (161 atoms): 579 to 783 s each on 16 vCPUs (AMD EPYC, Intel Xeon)."]}